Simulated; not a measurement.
{"formula": "BaMoO3(SeO3)", "space_group": "P2_1/c", "property": "point defect", "of": {"defect": "N on O's site", "site": ["O", "4e", 0.0611, 0.0173, 0.2254]}, "method": {"name": "r²SCAN supercell at one k-point, searched from several starting structures in PBEsol, corrected for its size, and set against HSE06's band edges", "program": "VASP 6.6.1, with our DFT code for the band edges and the permittivity, and pydefect 0.10.1 for the correction", "known_error": "Twenty-four acceptors' levels were 0.26 eV from measured ones on average, and mostly too deep; formation energies were 0.5 eV off for Schottky and Frenkel pairs, nearly all in halides, and a like calculation of neutral oxygen vacancies was 0.8 eV off."}, "notes": ["N₂ and O₂ are taken as no richer than at 1000 K and 1 bar, and all else is at 0 K.", "The remaining notes are on the crystal's structure and ground state.", "In a wide-gap oxide of Ti, V, Nb, Ta, Mo or W, the gap in r²SCAN is typically 0 to 15% below the measured edge of absorption, by our tests."], "caution": "Some of these results are doubtful; see the notes after them.", "values": {"host_band_gap_eV": 4.42, "stable_charges": [3, 1, 0, -1], "further_charges_may_be_stable": true, "transition_levels": [{"charges": "+3/+1", "above_valence_band_eV": 1.09, "below_conduction_band_eV": 3.33}, {"charges": "+1/0", "above_valence_band_eV": 1.97, "below_conduction_band_eV": 2.46}, {"charges": "0/-1", "above_valence_band_eV": 1.97, "below_conduction_band_eV": 2.46}], "formation_energy_with_fermi_level_at_valence_band_top_eV": {"+3": 0.24, "+2": 1.37, "+1": 2.42, "0": 4.39, "-1": 6.36}, "formation_energy_with_fermi_level_in_mid_gap_eV": 4.14, "growth_for_these_energies": {"favours_the_defect": "most", "chemical_potentials_from_elements_at_0_K_eV": {"N": -1.03, "O": -1.14}, "in_equilibrium_with": ["N₂ gas at 1000 K and 1 bar", "elemental Se", "solid BaMoO₄ from the Materials Project"]}, "unpaired_electrons": {"+3": 0, "+1": 0, "0": 1, "-1": 0}, "capture_of_a_carrier": {"charge_before": 0, "captures": "electron", "zero_phonon_line_eV": 2.45, "relaxation_energy_eV": 1.08, "mean_phonon_energy_meV": 57, "huang_rhys_factor": 19.0, "classical_barrier_to_nonradiative_capture_eV": 0.43, "emission_peak_if_radiative_eV": 1.37, "emission_width_at_300_K_eV": 0.65}}, "structure": {"cell": {"a": 6.274, "b": 10.217, "c": 8.399, "beta": 95.21}, "sites": [["Ba", "4e", 0.2335, 0.1906, 0.0124], ["Mo", "4e", 0.2731, 0.5793, 0.2319], ["Se", "4e", 0.2084, 0.6025, 0.8243], ["O", "4e", 0.0611, 0.0173, 0.2254], ["O", "4e", 0.0834, 0.7388, 0.7409], ["O", "4e", 0.1058, 0.6137, 0.0043], ["O", "4e", 0.3114, 0.088, 0.6982], ["O", "4e", 0.3163, 0.5894, 0.4414], ["O", "4e", 0.4927, 0.153, 0.3258]], "relaxed_in": "r²SCAN", "starting_structure": "a calculated one from the Materials Project"}, "ground_state": {"method": "r²SCAN", "program": "our DFT code", "energy_above_hull_meV_per_atom": 0, "magnetic_order": "none"}, "notes_on_the_results": {"notes": ["Charges from +3 to −1 were calculated, in a supercell of 72 atoms whose images lie 10.0 Å apart. There, at one mean-value k-point, away from Γ, VASP relaxed 17 defect structures with PBEsol, and then, with r²SCAN, the best at each charge that the defect held. A relaxation stops, often at its first step in the second functional, once it is predicted to gain under 4 meV more in the first or 8 meV in the second, and that gain is counted. One that runs out of steps may have up to 50 meV left. The size correction (after Kumagai and Oba) uses a static permittivity of 10.4 to 14.5 by axis. Of three sites it is on the one that is lowest at a charge of −1, by 0.08 and 0.18 eV in PBEsol. Its other charges were started only there, and on another site its levels may differ. Of the six sites that O has, only three were calculated.", "Aligned by the mean electrostatic potential, HSE06's valence-band top lies 0.63 eV below r²SCAN's, and its conduction-band bottom 0.38 eV above r²SCAN's, whose gap is 3.41 eV with the supercell's settings. Unless it is said below, a deep level stays put while those edges move, so its depth changes by that edge's shift.", "The level (+3/+1) takes more than one electron at once, but there the charge +2 lies 0.04 eV higher, so near that a negative U isn't shown.", "At a charge of −1, it has 1 Se at 1.68 Å and 1 Mo at 2.13 Å, where O had 1 Se at 1.70 Å and 1 Mo at 2.25 Å. At a charge of 0, with one unpaired electron and 67% of the atoms' spin on one N, it has 1 Se at 1.75 Å and 1 Mo at 2.24 Å, where O had 1 Se at 1.70 Å and 1 Mo at 2.25 Å. At a charge of +1, it has 1 O at 1.47 Å, 1 Se at 1.85 Å and 1 Mo at 2.13 Å, where O had 1 Se at 1.70 Å and 1 Mo at 2.25 Å, and lies 0.7 Å off the site, and 2 O atoms have moved 0.7 Å off their sites. At a charge of +3, it has 1 O at 1.19 Å, where O had 1 Se at 1.70 Å and 1 Mo at 2.25 Å (of which 1 Mo is now 3.37 Å away and 1 Se is now 2.04 Å away), and lies 1.3 Å off the site, and one Se atom has moved 1.3 Å away from the defect's site.", "At a charge of 0 the defect can capture an electron from the conduction-band bottom, which frees 2.45 eV. The atoms then move, by 3.6 amu^½ Å in mass-weighted distance, and give 1.08 eV to phonons, so the emission peaks at 1.37 eV. Of that relaxation, 0.35 eV is the correction for the cell's size, mostly for the ions' polarisation beyond it. The motion and its forces are only those within the cell. By the forces that set off that motion, the phonons' mean energy is 57 meV, and so the Huang–Rhys factor is 19. That makes the band 0.58 eV wide at half its height in the cold, and 0.65 eV at 300 K. The two states' parabolas cross 0.43 eV up, which is the classical barrier to capture without light. Any error in HSE06's gap passes into these energies. Stiff modes rule the phonons' mean energy, so the Huang–Rhys factor is a lower bound. The electron is taken from its band's edge, though by this method it first traps itself in this crystal, by 0.66 eV, which would lower the zero-phonon line by as much. In our tests in GaN, this method's emission peaks were 0.15 to 0.9 eV too low.", "At a charge of +3 at least one starting structure didn't settle, or rearranged the whole cell, and is left out.", "The charge 0 is stable by only 0.01 eV, which is within this method's error, so it may not be stable at all. No charge more positive than +3 was calculated, though it may reach one, so a level may be missing, and the formation energy too high. Only the nearest neighbours are listed, so longer bonds may be left out. In such a compound of Mo, HSE06's gap may be too wide as well as too narrow, and the levels' depths err with it. The edges' error also passes into the formation energies of charged states, and of those with a shallow or localised carrier."]}, "run_times": {"this_property": ["Our DFT code, r²SCAN single point (36 atoms, 24 k-points): 34 s on 4 vCPUs (AMD EPYC).", "Our DFT code, HSE06 single point with band energies (36 atoms, 12 k-points, bands at 2 k-points): 4.0 min on 16 vCPUs (AMD EPYC).", "Our DFT code, r²SCAN single point with band energies (36 atoms, 45 k-points, bands at 4 k-points): 14 s on 16 vCPUs (AMD EPYC).", "Our DFT code, r²SCAN DFPT Γ-point phonons, permittivity and Born charges with their ground state (36 atoms, 24 k-points, further k-points of its own for the field's response): 2.3 min on 16 vCPUs (AMD EPYC).", "pydefect, finite-size charge corrections, 20 runs: 2 to 4 s each on 4 vCPUs (AMD EPYC), summing to 53 s.", "Its runs, timed or not, include those on the perfect crystal, and any on an element, but not those behind its hull of competing phases."]}}